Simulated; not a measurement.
{"formula": "LiIr", "space_group": "P-6m2", "property": "orbital make-up of the electronic states", "method": {"name": "r²SCAN, with Löwdin's projections of the states", "program": "our DFT code", "known_error": "In our tests on 61 crystals, our DFT code and VASP agreed within 0.05 eV on a centre and 1 point on a share nine times in ten, but another choice of orbitals often changes a share by 10 to 60% of itself, and typically moves a centre by 0.1 eV, or by 0.3 for an early metal's d and 0.7 for a metal's p."}, "notes": ["Our DFT code projects the states on free atoms' orbitals, made orthogonal by Löwdin's method, and our own script averages over energy, so counts and shares are approximate.", "A shell's centre is the mean energy of the middle 80% of its filled states, over all its element's atoms, and its marks are the means around their 10% and 90% points. Its count includes its share of the bonds, so a formally empty shell has one too.", "Energies are from the Fermi level, and states are counted down to −12 eV. A shell may have gaps between its marks, so its centre is a mean and needn't be a level. Weight in a distant band can pull a mark far out, and the centre too.", "Densities of states are of both spins, and are converged to about 5%, except beside narrow peaks and in dips. Those at the Fermi level are averaged over about 0.1 eV, so beside a steep edge they take in its tail.", "The rest of the states lies in shells that aren't named, such as most elements' outer s, or in no orbital, as between the atoms. Most metals' empty p shells aren't projected on, so their neighbours' counts and shares take in part of that weight.", "These states are calculated without spin–orbit coupling, which would split Ir 5d."], "structure": {"cell": {"a": 2.648, "c": 4.365}, "sites": [["Li", "1a", 0, 0, 0], ["Ir", "1d", "1/3", "2/3", 0.5]], "relaxed_in": "r²SCAN", "starting_structure": "a measured one from the Crystallography Open Database"}, "values": {"filled_shells": {"Ir 5d": {"electrons_per_atom": 8.1, "centre_eV": -2.9, "lower_mark_eV": -5.3, "upper_mark_eV": -0.6}}, "states_at_the_fermi_level_per_eV_per_atom": 0.54, "mean_states_per_eV_per_atom_in_ranges_from_the_fermi_level": {"−1.5 to 0 eV": 0.7, "−0.3 to 0 eV": 0.59, "0 to 0.3 eV": 0.56, "0 to 1.5 eV": 0.39}, "shares_at_the_fermi_level_percent": {"Ir 5d": 91, "the rest": 9}, "states_at_the_fermi_level_per_eV_per_atom_of_its_element": {"Ir 5d": 0.97}}, "ground_state": {"method": "r²SCAN", "program": "our DFT code", "energy_above_hull_meV_per_atom": 24, "magnetic_order": "none"}, "notes_on_the_results": {"notes": ["Within 1.5 eV of the Fermi level the density of states, per eV and atom and averaged over about 0.1 eV, is highest (0.83) at −0.55 eV. Within 1.5 eV of the Fermi level it is lowest (0.29) at +1.40 eV."]}, "run_times": {"this_property": ["Our DFT code, r²SCAN single point with density of states (2 atoms, 1,800 k-points, 11,760-point k-mesh for the density of states): 7 s on 4 vCPUs (AMD EPYC)."]}}